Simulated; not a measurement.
{"formula": "SrLaCuSbO6", "space_group": "Pc", "property": "electric field gradients and quadrupole couplings", "method": {"name": "r²SCAN+U (U = 3 eV on Cu)", "program": "dft", "known_error": "In our tests on 74 crystals, none a known magnet or with a U, 83 quadrupole couplings lay typically 10% from the measured ones, but small ones can be far off, and in four salts with nearly degenerate d orbitals Fe's Mössbauer splittings were mostly 1.6 to 3 times too large."}, "notes": ["The gradients are for atoms at rest. Vzz is the tensor's principal value of largest size. A coupling is the size of eQVzz/h, for the isotope's tabulated quadrupole moment Q (Stone, IAEA, INDC(NDS)-0833, 2021). A site's number counts its element's sites in the structure's order.", "Spin–orbit coupling is left out, which can move the gradients at and beside Sb. In our tests it moved some heavy elements' by next to nothing, and Bi's in Bi₂Se₃ by over half.", "The gradients are those of the magnetic state, whose order, uneven filling of the orbitals or slight distortion can give a site a gradient or an asymmetry that the structure's symmetry forbids. Where it makes a site's atoms differ, the largest is given. An NQR line leaves out the hyperfine field of that order, which would split it.", "The remaining notes are on the crystal's structure and ground state.", "In our tests on ten oxides and oxychlorides of divalent Cu, the gap in r²SCAN with a U missed measured ones by 0.4 eV on average, and was from 1.0 too narrow to 0.4 too wide.", "r²SCAN+U can choose the wrong magnetic order, or give one to a crystal that really has none."], "caution": "The crystal's structure or ground state is in some doubt; see the notes after the results.", "structure": {"cell": {"a": 5.497, "b": 5.517, "c": 10.058, "beta": 122.47}, "sites": [["Sr", "2a", 0, 0.2229, 0], ["La", "2a", 0.4663, 0.2826, 0.4955], ["Cu", "2a", 0.2385, 0.2482, 0.7496], ["Sb", "2a", 0.7353, 0.2496, 0.2481], ["O", "2a", 0.0042, 0.4734, 0.7938], ["O", "2a", 0.0658, 0.0365, 0.2917], ["O", "2a", 0.4173, 0.4731, 0.2084], ["O", "2a", 0.4795, 0.0371, 0.7025], ["O", "2a", 0.5774, 0.268, 0.0216], ["O", "2a", 0.8768, 0.2387, 0.4739]], "relaxed_in": "r²SCAN+U (U = 3 eV on Cu)", "starting_structure": "a calculated one from the Materials Project"}, "values": {"sites": {"Sr": {"Vzz_1e21_V_per_m2": -4.46, "asymmetry": 0.26, "isotope": "87Sr", "quadrupole_coupling_size_MHz": 32.9, "highest_NQR_line_MHz": 5.45}, "La": {"Vzz_1e21_V_per_m2": -9.14, "asymmetry": 0.27, "isotope": "139La", "quadrupole_coupling_size_MHz": 45.5, "highest_NQR_line_MHz": 9.68}, "Cu": {"Vzz_1e21_V_per_m2": -19.5, "asymmetry": 0.06, "Vzz_axis": "at 88° to its shortest bond (to O)", "isotope": "63Cu", "quadrupole_coupling_size_MHz": 104, "highest_NQR_line_MHz": 51.9}, "Sb": {"Vzz_1e21_V_per_m2": -7.96, "asymmetry": 0.2, "isotope": "121Sb", "quadrupole_coupling_size_MHz": 104, "highest_NQR_line_MHz": 31.1}, "O1": {"Vzz_1e21_V_per_m2": 9.45, "asymmetry": 0.38, "isotope": "17O", "quadrupole_coupling_size_MHz": 5.85, "highest_NQR_line_MHz": 1.71}, "O2": {"Vzz_1e21_V_per_m2": 9.25, "asymmetry": 0.29, "isotope": "17O", "quadrupole_coupling_size_MHz": 5.73, "highest_NQR_line_MHz": 1.69}, "O3": {"Vzz_1e21_V_per_m2": 9.38, "asymmetry": 0.26, "isotope": "17O", "quadrupole_coupling_size_MHz": 5.81, "highest_NQR_line_MHz": 1.72}, "O4": {"Vzz_1e21_V_per_m2": 9.22, "asymmetry": 0.22, "isotope": "17O", "quadrupole_coupling_size_MHz": 5.71, "highest_NQR_line_MHz": 1.7}, "O5": {"Vzz_1e21_V_per_m2": 8.48, "asymmetry": 0.33, "isotope": "17O", "quadrupole_coupling_size_MHz": 5.25, "highest_NQR_line_MHz": 1.54}, "O6": {"Vzz_1e21_V_per_m2": 8.21, "asymmetry": 0.1, "isotope": "17O", "quadrupole_coupling_size_MHz": 5.08, "highest_NQR_line_MHz": 1.52}}}, "ground_state": {"method": "r²SCAN+U", "program": "dft", "energy_above_hull_meV_per_atom": 22, "magnetic_order": "antiferromagnetic"}, "notes_on_the_results": {"notes": ["Among the atoms of Cu, Vzz lies along 2 different directions.", "By Löwdin's projections, Cu's d orbitals hold 9.25 electrons, and dxy + dx²−y² − (dxz + dyz)/2 − dz² is −0.68, with z along the axis of Vzz. These counts move charge from anions to cations, so they compare only between sites with like neighbours, and to about 0.03 electron. A positive imbalance makes Vzz more positive, but uneven p orbitals, which aren't counted, often outweigh it.", "The remaining notes are on the crystal's structure and ground state.", "The electrons with a U may settle in several states, and this is the lowest that a search found in this cell."]}, "run_times": {"this_property": ["r²SCAN+U single point with electric field gradients (40 atoms, 96 k-points, spin-polarised): 5.4 min on 16 vCPUs (AMD EPYC).", "r²SCAN+U single point (40 atoms, 96 k-points, spin-polarised): 5.0 min on 16 vCPUs (AMD EPYC).", "Together these used 2.8 vCPU-hours."]}}